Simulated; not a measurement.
{"formula": "HoPtIn", "space_group": "P-62m", "property": "surface energy and work function", "of": {"face": "(1 1 -2 1)", "terminations": ["2 Pt, with 2 Ho at 0.25 Å beneath it as cut", "PtIn, with Ho at 0.48 Å beneath it as cut"]}, "method": {"name": "r²SCAN on a slab", "program": "our DFT code", "known_error": "In our r²SCAN tests, work functions were 0.2 eV too low on average and up to 0.7 (37 faces of 16 crystals), and five elements' mean surface energies within 21% of measurement; compounds' are untested."}, "notes": ["The surface stress is rough: in our test on one face of a metal, it went from 0.8 to 1.9 N/m with the mesh and the thickness.", "The slab's two sides differ, so its energy and stress are their means, and any pair of numbers is in the order of the terminations.", "The slab is bare and stoichiometric. A learned potential (PET-OMat) chose its cut and starting positions, from which r²SCAN relaxed it, with its middle held. A reconstruction may have been missed, and no other thickness was tried.", "The values leave out spin–orbit coupling.", "The remaining notes are on the crystal's structure and ground state.", "Ho is calculated as trivalent, with its 4f electrons held in the core, so their moment and levels are left out. Its PAW file is pslibrary's, regenerated with an added f projector that was set by agreement with VASP.", "The ground state's values with spin–orbit coupling are our DFT code's without it, plus the changes that VASP finds in r²SCAN, since our DFT code can't add it with our PAW files that hold 4f electrons in the core."], "caution": "The crystal's structure or ground state is in some doubt; see the notes after the results.", "structure": {"cell": {"a": 7.611, "c": 3.823}, "sites": [["Ho", "3f", 0.4059, 0, 0], ["Pt", "1a", 0, 0, 0], ["Pt", "2d", "1/3", "2/3", 0.5], ["In", "3g", 0.7389, 0, 0.5]], "relaxed_in": "r²SCAN", "starting_structure": "a calculated one from the Materials Project", "slab": {"atoms": 36, "thickness_A": 10.8, "surface_cell": {"a": 8.52, "b": 8.52, "gamma": 101.4}}}, "values": {"mean_surface_energy_J_per_m2": 1.19, "work_function_eV": [3.74, 4.11], "mean_tensile_surface_stress_averaged_over_directions_N_per_m": 1.4, "outer_atoms_move_out_from_slab_middle_A": [{"Pt": -0.28}, {"In": 0.14, "Pt": -0.12}]}, "ground_state": {"method": "r²SCAN", "program": "our DFT code", "energy_above_hull_meV_per_atom": 0, "magnetic_order_without_4f_moments": "none"}, "notes_on_the_results": {"notes": ["The cut breaks 12.7 Ho–In (3.17 to 3.32 Å), 9.8 Ho–Pt (3.00 to 3.09 Å) and 7.0 Pt–In (2.76 to 2.85 Å) bonds per nm², for the two new faces together.", "The remaining notes are on the crystal's structure and ground state.", "Learned potentials relaxed some other structures of this formula and put them higher, and DFT didn't calculate them, so one may still be lower."]}, "run_times": {"this_property": ["The learned potential PET-OMat, first guess at the structure, which DFT may not use (9 atoms): 11 s on 4 vCPUs (AMD EPYC).", "The learned potential PET-OMat, screening and relaxations of candidate slabs, 3 runs (at most 112 atoms): from 31 s (1 face) to 2.7 min (11 faces) on 16 vCPUs (AMD EPYC), summing to 4.5 min.", "Our DFT code, r²SCAN relaxation in a fixed cell, 3 runs (cell with vacuum): from 38 s (36 atoms, 25 k-points, 4 steps) to 58 s (27 atoms, 25 k-points, 4 steps) on 16 vCPUs, summing to 2.5 min.", "Our DFT code, r²SCAN single point, 4 runs: from 51 s (9 atoms, 1,088 k-points) to 2.7 min (36 atoms, 49 k-points, cell with vacuum) on 4 vCPUs, summing to 7.3 min.", "Our DFT code, r²SCAN single point, 2 runs (cell with vacuum): 60 s (18 atoms, 120 k-points) and 83 s (27 atoms, 64 k-points) on 16 vCPUs (Intel Xeon).", "Together these used 3.0 vCPU-hours.", "These runs were for 3 cuts of its faces together."]}}